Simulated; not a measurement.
{"formula": "YPd2B", "space_group": "P6_222", "property": "optical response and colour of a metal", "method": {"name": "r²SCAN", "program": "dft", "known_error": "In our tests on 21 metals, its reflectance near 633 nm missed the measured one by 4 percentage points in the median, but by 19 to 28 in copper, TiN and AuAl₂, and in an earlier test by 38 in VN."}, "notes": ["The spectrum is that of independent particles, without local fields or spin–orbit coupling. The free electrons' damping isn't calculated, but taken as 0.1 eV. The transitions between bands are smeared by 0.1 eV, and their lifetimes, which would smooth peaks and dips, are left out.", "A reflectance is a flat surface's at normal incidence, and the colour is that of its mirror reflection in daylight. They and ε are means over polarisations. The film is free-standing and has that mean ε, and the sunlight is AM1.5G. The sphere is far smaller than the wavelength, and a value for a range is a mean over photon energy.", "The lowest plasmon is taken as the first energy at which ε₁ rises through zero with an ε₂ under 2, or under 5 if that zero is sharp. The strongest peak of energy loss can lie far higher. Over 8 eV ε₁ often grazes zero, so the plasmon can be many eV wide, and another zero could have counted. Its energy hasn't been tested against measurement."], "structure": {"cell": {"a": 5.292, "c": 8.002}, "sites": [["Y", "3c", 0.5, 0, 0], ["Pd", "6i", 0.152, 0.304, 0], ["B", "3d", 0.5, 0, 0.5]], "relaxed_in": "r²SCAN", "starting_structure": "a calculated one from the Alexandria database"}, "values": {"unscreened_plasma_energy_of_free_electrons_eV": 1.62, "least_unscreened_plasma_energy_over_polarisations_eV": 1.29, "polarisation_of_plasmon_and_onset": "along c", "lowest_plasmon_eV": 11.35, "interband_onset_eV": null, "reflectance_percent": {"450 nm": 46, "550 nm": 48, "633 nm": 49, "650 nm": 49}, "permittivity_at_633_nm": {"ε1": 2.5, "ε2": 17}, "interband_ε2": {"0.5 eV": 38, "0.75 eV": 43, "1 eV": 40, "1.25 eV": 33, "1.5 eV": 23, "2 eV": 18, "3 eV": 9.9, "5 eV": 7.9}, "colour_CIELAB": {"L*": 75, "a*": 1, "b*": 3, "C*": 3}, "sunlight_absorbed_by_an_opaque_piece_percent": 47, "daylight_through_a_10_nm_film_percent": 29, "width_of_hyperbolic_range_eV": 0.0, "absorption_of_a_small_sphere_in_water_um2_per_um3": {"400 to 700 nm": 17, "700 to 1350 nm": 5.2}, "mean_interband_ε2_from_800_to_2500_nm": 37}, "ground_state": {"method": "r²SCAN", "program": "dft", "energy_above_hull_meV_per_atom": 66, "magnetic_order": "none"}, "notes_on_the_results": {"notes": ["The free electrons' plasma energy is 1.62 eV (1.3 across c and 2.1 along c). The plasmon is given for light polarised along c, where the crystal conducts best. That polarisation's ε₁ first rises through zero at 0.28 eV, but with an ε₂ of 33 that is too damped to count as a plasmon. The lowest zero that is sharp, or has little loss, is the plasmon at 11.35 eV.", "Up to 8 eV, the mean ε₂ of the transitions between bands has a local peak of 45 at 0.8 eV. For light polarised along c, the ε₂ of the transitions between bands is already over 1 at 0.3 eV, the lowest energy that is looked at, so no onset is given. A clear window, in which it stays under 1 just above the plasmon, is looked for only where the plasmon lies under 5 eV.", "At 633 nm, depending on the polarisation, it reflects 51% across c and 44% along c, a contrast of 7 points.", "The absorption of a small sphere of it in water has no strong, clear peak between 0.5 and 5 eV, but rises to 59 μm² per μm³ by 5 eV. The sphere's plasmon needs ε₁ near −3.5 and a small ε₂.", "From 5.29 eV to 6.00 eV, ε₁ is negative for one polarisation and positive for another, and that is the widest of several such stretches. But to count as hyperbolic it has to be larger in size than ε₂ in both, and no such range is 0.05 eV wide. Within that stretch it comes nearest at 5.88 eV, where ε is 0.29 + 6.5i across c and −1.8 + 7.3i along c."]}, "run_times": {"this_property": ["r²SCAN single point with independent-particle optics (12 atoms, 384 k-points, 180 bands, k·p interpolation between the k-points): 3.2 min on 4 vCPUs (Intel Xeon)."]}}